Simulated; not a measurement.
{"formula": "RbY(TeO3)2", "space_group": "Pnma", "property": "relaxed structure and ground state", "method": {"name": "MS2", "program": "VASP 6.6.1", "in_general": "The crystal is relaxed with density functional theory in VASP, a plane-wave PAW code, using MS2, a meta-GGA functional, with spin. DFT starts from a learned potential's guess (PET-MAD or PET-OMat) where that lies near the starting structure, and from the starting structure too where the guess goes far. A few collinear magnetic orders are tried wherever a moment survives, and the relaxation keeps the starting symmetry unless such an order lowers it. All this is at 0 K, for perfectly ordered crystals, without zero-point energy, spin–orbit coupling, a Hubbard U or long-range dispersion forces. VASP gives the energies, forces and stresses, and our own optimiser moves the atoms and the cell, with the stress corrected for the finite cutoff. In our tests, runs on one structure settled in states up to 0.17 eV per atom apart, and volumes were up to 8% too small."}, "structure": {"cell": {"a": 13.768, "b": 6.043, "c": 8.742}, "sites": [["Rb", "4c", 0.1323, 0.25, 0.0028], ["Y", "4c", 0.4068, 0.25, 0.7914], ["Te", "4c", 0.1944, 0.25, 0.5122], ["Te", "4c", 0.4249, 0.25, 0.2133], ["O", "4c", 0.3269, 0.25, 0.5636], ["O", "4c", 0.4826, 0.25, 0.0201], ["O", "8d", 0.0074, 0.5136, 0.7997], ["O", "8d", 0.1983, 0.0116, 0.3765]], "relaxed_in": "MS2", "starting_structure": "a measured one from the Crystallography Open Database", "before_relaxation": {"space_group": "Pnma", "cell": {"a": 13.728, "b": 6.041, "c": 8.632}, "sites": [["Rb", "4c", 0.1349, 0.25, 0.0065], ["Y", "4c", 0.4079, 0.25, 0.7876], ["Te", "4c", 0.1952, 0.25, 0.5048], ["Te", "4c", 0.4224, 0.25, 0.2177], ["O", "4c", 0.3275, 0.25, 0.5574], ["O", "4c", 0.4779, 0.25, 0.0215], ["O", "8d", 0.0092, 0.5141, 0.8013], ["O", "8d", 0.1981, 0.0138, 0.3682]]}}, "values": {"volume_Å3_per_atom": 18.18, "density_g_per_cm3": 4.8, "formation_energy_eV_per_atom": -1.966, "band_gap_eV": 3.29, "least_direct_gap_eV": 3.29, "magnetic_order": "none"}, "measured": ["Measured at 298 K: a = 13.728 Å, b = 6.041 Å and c = 8.632 Å (Kim et al., Inorganic Chemistry, 2014; COD 4341955). The relaxed volume is 1.6% larger. In the measured cell, the relaxed fractional coordinates put every atom within 0.08 Å of its measured place."], "notes_on_the_results": {"notes": ["Relaxed RbY(TeO₃)₂: space group Pnma, 40 atoms in the primitive cell, 18.18 Å³ per atom, 4.80 g/cm³", "Neighbours: Rb has 10 O (8 at 2.94 to 3.12 and 2 at 3.68 Å) [1 more O at 4.24 Å]. Y has 6 O (3 at 2.26 and 3 at 2.27 Å) [YO₆ octahedron]. Te1 and Te2 have 3 O at 1.87 to 1.88 Å [TeO₃ trigonal pyramid]. O1 and O3 have 1 Te at 1.87 to 1.88 Å, 1 Y at 2.26 to 2.27 Å and 2 Rb at 2.94 to 3.12 Å. O2 has 1 Te at 1.87 Å and 1 Y at 2.26 Å. O4 has 1 Te at 1.87 Å, 1 Y at 2.27 Å and 2 Rb at 3.03 and 3.68 Å. The shortest Rb–Te distance is 3.78 Å and Rb–Y 3.97 Å.", "Formation energy: −1.966 eV per atom, from bcc Rb (space group Im-3m), hcp Y (space group P6_3/mmc, ferromagnetic in MS2, unlike the real metal), trigonal Te (space group P3_121) and O₂ molecules.", "Magnetism: no moments survive from a start with parallel spins.", "Band gap (MS2): 3.29 eV, direct, at Γ."]}, "run_times": {"this_calculation": ["The learned potential PET-MAD, first guess at the structure, which DFT may not use (40 atoms): 11 s on 4 vCPUs (Intel Xeon).", "VASP, MS2 single point (40 atoms, 8 k-points, spin-polarised, light settings): 23 min on 4 vCPUs (AMD EPYC).", "VASP, MS2 single point (40 atoms, 36 k-points): 12 min on 16 vCPUs (AMD EPYC).", "The learned potential PET-OMat, finite-difference Hessian to precondition DFT's relaxation (40 atoms): 17 s on 4 vCPUs (AMD EPYC).", "VASP, MS2 relaxation (40 atoms, 8 k-points, 5 steps): 26 min on 16 vCPUs (AMD EPYC).", "VASP, MS2 single point with band energies (40 atoms, 12 k-points, bands at 87 k-points): 1.8 h on 16 vCPUs (AMD EPYC).", "Together these used 40 vCPU-hours."]}}